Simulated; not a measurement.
{"formula": "CsAgHfTe3", "space_group": "P2_1/m", "property": "doping limits", "method": {"name": "r²SCAN+rVV10 supercells of the charged native defects, at one k-point, corrected for their size, and set against HSE06's band edges", "program": "VASP 6.6.1, with our DFT code for the band edges and the permittivity, and pydefect 0.10.1 for the correction", "known_error": "Where two crystals' limits differed by 0.75 eV or more, the one with the lower value had reached the higher measured carrier density in 26 of 26 p-type pairs, mostly against three oxides, and 36 of 47 n-type ones, and in wide gaps the limits can be too hopeful by 0.7 eV or more."}, "notes": ["A limit is the Fermi level at which the first of these native defects costs nothing, and says nothing of whether a dopant dissolves or is shallow.", "The remaining notes are on the crystal's structure and ground state.", "r²SCAN+rVV10 puts Cu's and Ag's filled d levels too high, so such a compound's gap is typically 0.6 to 1.1 eV too narrow, and can close.", "With spin–orbit coupling a gap in r²SCAN+rVV10 is usually too narrow, so it needn't be nearer the real one than the gap without."], "values": {"host_band_gap_eV": 0.77, "p_type_limit_above_valence_band_eV": -0.78, "n_type_limit_below_conduction_band_eV": -0.12, "growth_for_these_limits": "the best for each doping", "are_only_lower_bounds": true}, "structure": {"cell": {"a": 9.495, "b": 4.231, "c": 10.968, "beta": 113.51}, "sites": [["Cs", "2e", 0.2496, 0.25, 0.2774], ["Ag", "2e", 0.0723, 0.25, 0.6004], ["Hf", "2e", 0.6935, 0.25, 0.1632], ["Te", "2e", 0.1119, 0.25, 0.8663], ["Te", "2e", 0.5338, 0.25, 0.8705], ["Te", "2e", 0.7472, 0.25, 0.4348]], "relaxed_in": "r²SCAN+rVV10", "starting_structure": "a calculated one, made by putting other elements into a structure from the Materials Project or the Crystallography Open Database and relaxing it with the learned potential PET-OMat"}, "ground_state": {"method": "r²SCAN+rVV10", "program": "our DFT code", "energy_above_hull_meV_per_atom": 0, "magnetic_order": "none"}, "notes_on_the_results": {"notes": ["The limits are from vacancies of Cs, Ag, Hf and Te; interstitial Cs, Ag, Hf and Te; the antisites Te on Cs, Te on Ag, Te on Hf, Cs on Te, Ag on Te, Hf on Te, Hf on Cs, Hf on Ag and Ag on Hf. Net charges are in brackets, with any spin. With its electrons paired, each is taken at its usual charges, or, if it has none, at growing charges of both signs, up to one that is too great for it, and beyond 4 only as far as its ions' full charges lead. Unpaired electrons are tried where one of those states has a level for them. A listed state needn't be the defect's stable one anywhere in the gap, and at a high charge may include carriers that the host traps beside it. The supercell has 48 atoms, and its images lie 11.3 Å apart. There, at one mean-value k-point, away from Γ, VASP relaxed 132 defect structures with PBEsol, and then, with r²SCAN+rVV10, each defect's best at each charge that it held. A relaxation stops, often at its first step in the second functional, once it is predicted to gain under 4 meV more in the first or 8 meV in the second, and that gain is counted. One that runs out of steps may have up to 50 meV left. The size correction (after Kumagai and Oba) uses a static permittivity of 8 to 24 by axis, from our DFT code's perturbation theory with r²SCAN. That functional gives this crystal a direct gap of only 0.49 eV, so the permittivity is a rough one, from a coarse k-mesh that avoids the points of high symmetry.", "Aligned by the mean electrostatic potential, HSE06's valence-band top lies 0.19 eV below r²SCAN+rVV10's, and its conduction-band bottom 0.15 eV above r²SCAN+rVV10's, whose gap is 0.43 eV with the supercell's settings. These values leave out spin–orbit coupling, which narrows the ground state's gap by 0.13 eV. The chemical potentials are bounded by the crystal's competing phases, calculated in our DFT code with r²SCAN+rVV10 at 0 K. Any lower form of its own formula is ignored.", "p-type limit: −0.78 eV, counted from the valence-band top into the gap, and so inside the band. Only with the Fermi level there would interstitial Ag (+) and Hf on Ag (3+) cost nothing. This is in the growth that favours p-type doping most, with chemical potentials, counted from the elements at 0 K, of −2.45 eV for Cs, −0.14 eV for Ag, −3.00 eV for Hf and 0.00 eV for Te, in equilibrium with elemental Te and solid Cs₂Ag₂HfTe₄ (structure by analogy). The limit depends on how stable solid Cs₂Ag₂HfTe₄ really is, for which only a predicted structure was used.", "In that growth, with the Fermi level at the valence-band top, the formation energies, in the order in which the donors would pin it, are 0.78 eV for interstitial Ag (+), 2.34 eV for Hf on Ag (3+), 3.04 eV for Te on Ag (3+), 2.09 eV for the Te vacancy (2+), 3.36 eV for Hf on Cs (3+), 2.31 eV for Hf on Ag (2+, spin 1/2), 3.48 eV for Ag on Te (3+), 3.63 eV for Cs on Te (3+), 1.27 eV for Te on Cs (+), 5.29 eV for interstitial Hf (4+), 3.00 eV for Ag on Te (2+, spin 1/2), 3.18 eV for Hf on Cs (2+, spin 1/2), 4.89 eV for interstitial Hf (3+, spin 1/2), 3.44 eV for Cs on Te (2+, spin 1/2), 2.00 eV for interstitial Cs (+), 2.02 eV for Te on Ag (+), 8.10 eV for Hf on Te (4+), 2.29 eV for Ag on Te (+), 7.03 eV for Hf on Te (3+, spin 1/2), 3.18 eV for Cs on Te (+) and 6.94 eV for Hf on Te (2+). Where a defect costs more at a greater charge, by these energies it never takes that charge with the Fermi level in the gap. Interstitial Ag (+) has 4 Te at 2.79 to 2.99 Å and 1 Hf at 3.11 Å.", "n-type limit: −0.12 eV, counted from the conduction-band bottom into the gap, and so inside the band. Only with the Fermi level there would the Ag vacancy (−) cost nothing. By HSE06's edges that is too near the edge to tell whether n-type doping is hindered. This is in the growth that favours n-type doping most, with chemical potentials, counted from the elements at 0 K, of −1.78 eV for Cs, 0.00 eV for Ag, −1.20 eV for Hf and −0.87 eV for Te, in equilibrium with elemental Ag, solid HfTe₂ from the Materials Project and solid Cs₂HfTe₃ from Alexandria.", "In that growth, with the Fermi level at the conduction-band bottom, the formation energies, in the order in which the acceptors would pin it, are 0.12 eV for the Ag vacancy (−), 0.38 eV for the Cs vacancy (−), 1.84 eV for Ag on Hf (3−), 2.70 eV for the Hf vacancy (4−), 2.58 eV for the Hf vacancy (3−, spin 1/2), 1.90 eV for Ag on Hf (2−, spin 1/2), 3.01 eV for Te on Cs (3−), 2.25 eV for Te on Cs (2−, spin 1/2), 2.74 eV for interstitial Te (2−), 7.69 eV for Hf on Te (4−, spin 1), 1.97 eV for interstitial Te (−, spin 1/2), 2.18 eV for Te on Cs (−), 6.76 eV for Hf on Te (3−, spin 1/2), 2.69 eV for Ag on Te (−), 5.90 eV for Hf on Te (2−), 3.37 eV for Te on Hf (−, spin 1/2) and 5.40 eV for Hf on Te (−, spin 1/2). Where a defect costs more at a greater charge, by these energies it never takes that charge with the Fermi level in the gap. Around the Ag vacancy (−), its 4 nearest Te (at first 2.79 to 2.89 Å away) move about 0.1 Å inwards, its 2 nearest Ag (at first 2.97 Å away) move by under 0.05 Å on average, and its 2 nearest Hf (at first 3.40 Å away) move about 0.05 Å inwards.", "Te on Cs (3+), Te on Cs (2+), Te on Ag (2+), Te on Hf (2+), Te on Hf (+), Hf on Te (6+) and Hf on Te (5+) are left out, since each doesn't hold that charge here, and takes electrons from the valence band or from distant atoms. The Te vacancy (2−), the Te vacancy (−), Te on Hf (2−), Cs on Te (−), Ag on Te (3−) and Ag on Te (2−) are left out, since each doesn't hold that charge here, and gives electrons to the conduction band or to distant atoms. Whether a defect holds a charge was tested only in PBEsol or r²SCAN, so a state that is left out might be held with the Fermi level between r²SCAN's band edge and HSE06's. Both limits lie beyond r²SCAN's own band edges, so such a state could pin the Fermi level sooner. Ag on Cs wasn't calculated, being neutral at the ions' usual charges. But such an added ion may take another charge, so a limit may be too hopeful. A hole or an electron in a wide orbital that is made of a band's own states is taken to move with that band's edge from r²SCAN to HSE06. The formation energies above include that change, which is 0.39 eV for Te on Ag (+), 0.39 eV for Hf on Te (4+), 0.29 eV for interstitial Te (2−), 0.29 eV for Te on Cs (3−), 0.15 eV for Te on Cs (2−, spin 1/2), 0.15 eV for Te on Hf (−, spin 1/2) and 0.29 eV for Ag on Te (−). Far inside a band, a charge state that wasn't calculated can form first. So may one that the defect doesn't hold at the band's edge. Such a limit can therefore be too hopeful, by up to about 1 eV."]}, "run_times": {"this_property": ["Our DFT code, r²SCAN single point (12 atoms, 24 k-points): 13 s on 4 vCPUs (Intel Xeon).", "Our DFT code, r²SCAN single point (12 atoms, 120 k-points): 12 s on 16 vCPUs (Intel Xeon).", "Our DFT code, r²SCAN single point with band energies (12 atoms, 60 k-points, bands at 118 k-points): 37 s on 16 vCPUs (Intel Xeon).", "Our DFT code, r²SCAN single point with band energies, 2 runs (12 atoms): 26 s (48 k-points, bands at 4 k-points) and 41 s (60 k-points, bands at 21 k-points) on 4 vCPUs (Intel Xeon).", "Our DFT code, HSE06 single point, 2 runs (12 atoms, 48 k-points): 2.1 to 2.3 min each on 32 vCPUs (Intel Xeon).", "Our DFT code, r²SCAN DFPT permittivity and Born charges with their ground state (12 atoms, 30 k-points): 3.0 min on 16 vCPUs (AMD EPYC).", "Our DFT code, r²SCAN DFPT Γ-point phonons with their ground state (12 atoms, 30 k-points): 29 min on 16 vCPUs (Intel Xeon).", "pydefect, finite-size charge corrections, 173 runs: 2 to 6 s each on 4 vCPUs, summing to 7.6 min.", "Its runs, timed or not, include those on the perfect crystal, and any on an element, but not those behind its hull of competing phases."]}}